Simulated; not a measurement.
{"formula": "Fe(NH3)2C2O4", "space_group": "C2/c", "property": "relaxed structure and formation energy", "method": {"name": "r²SCAN+U+rVV10 (U = 2.5 eV on Fe)", "program": "dft", "known_error": "On molecular and organic crystals with hydrogen in our tests, none with a Hubbard U, it put 14 formation energies 0.1 eV per atom below their measured enthalpies, and made volumes 5% too small, on average. Its competing phases and elements may have used one too. Put on one zero, their energies agreed within 0.13 meV per atom in nine of ten, but about one magnetic run in fifty ended in another state."}, "notes": ["A learned potential took the relaxation's first steps, and DFT finished it. No distortion of lower symmetry was looked for, except any that an order of spins or orbitals brings, so the crystal may be unstable against one.", "The hull is built from a list of measured and predicted phases of these elements, in the same method. Most of those were relaxed by a learned potential and then loosely by DFT, which in a few left the potential's cell as it was.", "The energies of the metals with a U, and of O₂, F₂ and Cl₂, each have a shift that is fitted to measured formation enthalpies.", "The formation energy leaves out zero-point energy, which matters with so much hydrogen, and in our tests those of compounds rich in N–H bonds lay 0.06 to 0.19 eV per atom below their measured enthalpies.", "A label such as O1 counts that element's sites, in the structure's order.", "Our list of phases has no other structure of this formula, so none was compared.", "In our tests on oxides, the gap in r²SCAN with a U missed measured ones by 0.5 eV on average, and was about as often too wide as too narrow.", "r²SCAN+U+rVV10 can choose the wrong magnetic order, or give one to a crystal that really has none."], "caution": "Some of these results are doubtful; see the notes after them.", "values": {"formation_energy_eV_per_atom": -0.857, "energy_above_hull_meV_per_atom": 54, "band_gap_eV": 2.0, "gap_is_direct": true, "least_direct_gap_eV": 2.0, "density_g_per_cm3": 1.93, "volume_Å3_per_atom": 10.22, "magnetic_order": "antiferromagnetic", "kind_of_order_is_decided_in_this_method": true, "net_moment_μB_per_formula_unit": 0.0, "dimensions_of_bonding": 1, "is_polar": false, "nearest_neighbours_Å": {"N–H": 1.02, "C–O": 1.25, "Fe–N": 2.14}, "neighbours": {"Fe": "2 N at 2.14 Å and 4 O (2 at 2.15 and 2 at 2.20 Å) [FeN₂O₄ octahedron, angles 76 to 102°]", "C": "2 O at 1.25 and 1.26 Å (126° apart) and 1 C at 1.55 Å", "O1 and O2": "1 C at 1.25 to 1.26 Å and 1 Fe at 2.15 to 2.20 Å (C–O–Fe 113 to 115°)", "N": "3 H at 1.02 Å and 1 Fe at 2.14 Å", "H1": "1 N at 1.02 Å, facing 1 O at 1.98 Å (N–H···O 174°)", "H2 and H3": "1 N at 1.02 Å, facing 1 O at 2.10 to 2.19 Å (N–H···O 141 to 153°)"}, "lowest_mixture_of_other_formulas": [{"formula": "NH4CH2O2N", "space_group": "Ibam", "share_of_atoms": 0.733, "formation_energy_eV_per_atom": -0.74, "structure_is_from": "the Materials Project"}, {"formula": "Fe2O3", "space_group": "R-3c", "share_of_atoms": 0.111, "formation_energy_eV_per_atom": -1.715, "structure_is_from": "the Materials Project"}, {"formula": "FeCO3", "space_group": "C2/c", "share_of_atoms": 0.111, "formation_energy_eV_per_atom": -1.604, "structure_is_from": "the Materials Project"}, {"formula": "C", "share_of_atoms": 0.044}], "energy_above_that_mixture_meV_per_atom": 54}, "measured": ["Measured at an unlisted temperature: a = 13.772 Å, b = 6.507 Å, c = 9.168 Å and β = 129.32° (Deng et al., Inorganic Chemistry, 2008; COD 4305282). The relaxed volume is 3.5% smaller. In the measured cell, the relaxed fractional coordinates put every atom but H within 0.12 Å of its measured place, and every H within 0.35 Å. A measured place of H is often rough, above all where it was found with X-rays, which hardly see H and put it too near the atom that it is bonded to.", "Measured: volume 10.59 Å³/atom (293 K, diffraction)."], "structure": {"cell": {"a": 13.175, "b": 6.731, "c": 8.809, "beta": 128.27}, "sites": [["Fe", "4e", 0, 0.2615, 0.25], ["C", "8f", 0.0587, 0.056, 0.5881], ["O", "8f", 0.095, 0.2095, 0.5518], ["O", "8f", 0.1094, -0.0134, 0.7527], ["N", "8f", 0.1504, 0.4624, 0.3243], ["H", "8f", 0.129, 0.4208, 0.7349], ["H", "8f", 0.2021, 0.4828, 0.9614], ["H", "8f", 0.2157, 0.3776, 0.327]], "relaxed_in": "r²SCAN+U+rVV10 (U = 2.5 eV on Fe)", "before_relaxation": {"source": "a measured one from the Crystallography Open Database", "space_group": "C2/c", "cell": {"a": 13.772, "b": 6.507, "c": 9.168, "beta": 129.32}, "sites": [["Fe", "4e", 0, 0.2502, 0.25], ["C", "8f", 0.0574, 0.0605, 0.5834], ["O", "8f", 0.0938, 0.2082, 0.5406], ["O", "8f", 0.1056, 0.0025, 0.745], ["N", "8f", 0.1457, 0.4654, 0.3291], ["H", "8f", 0.1158, 0.4455, 0.7356], ["H", "8f", 0.1712, 0.467, 0.9324], ["H", "8f", 0.2102, 0.3976, 0.3518]]}}, "notes_on_the_results": {"notes": ["The strongest bonds, judged by their lengths, form chains, and the shortest contact between those is O–H at 1.98 Å. Between atoms other than H it is O–N at 3.00 Å.", "Without a learned potential's first steps, DFT ends in a similar structure, which isn't clearly lower.", "The formation energy is relative to Fe's fitted energy, graphite, O₂'s fitted energy, N₂ molecules and H₂ molecules.", "Occupations of the d shells' natural orbitals, out of 1 for each spin, with U = 2.5 eV on Fe: Fe, majority 1.00 × 4, 0.99 and minority 0.98, 0.12, 0.09, 0.02 × 2.", "The electrons with a U may settle in several states, and this is the lowest that a search found in this cell.", "The band gap is direct, at the zone-boundary point k = (0.5, 0.5, 0). The valence bands are as high at the zone-boundary point k = (0, 0, 0.5), to within 0.01 eV. Here k is in the reciprocal axes of the conventional cell."]}, "run_times": {"relaxation_and_ground_state": ["The learned potential PET-OMat, first guess at the structure, which DFT may not use (30 atoms): 11 s on 4 vCPUs (AMD EPYC).", "r²SCAN+U+rVV10 single point, 33 runs (spin-polarised): from 8 s (30 atoms, 48 k-points, light settings) to 23 s (60 atoms, 24 k-points, light settings) on 16 vCPUs (AMD EPYC), summing to 7.3 min.", "r²SCAN+U+rVV10 single point, 2 runs (30 atoms, 36 k-points, light settings): 10 to 12 s each on 4 vCPUs (AMD EPYC).", "r²SCAN+U+rVV10 search for the lowest filling of the orbitals, 4 runs (30 atoms, spin-polarised, light settings): from 38 s (12 k-points) to 9.6 min (16 k-points) on 4 vCPUs (AMD EPYC), summing to 13 min.", "r²SCAN+U+rVV10 relaxation, 7 runs (30 atoms, spin-polarised): from 23 s (135 k-points, 2 steps) to 48 s (36 k-points, 12 steps) on 16 vCPUs, summing to 4.0 min.", "r²SCAN+U+rVV10 single point with band energies, 2 runs (30 atoms, 135 k-points, spin-polarised): 29 s (bands at 28 k-points) and 54 s (bands at 76 k-points) on 16 vCPUs (AMD EPYC).", "Together these used 4.3 vCPU-hours."]}}